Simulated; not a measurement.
{"formula": "TaCr2", "space_group": "Fd-3m", "property": "electron–phonon coupling and superconductivity", "method": {"name": "Harmonic phonons and their coupling to the electrons by linear response in PBEsol, with spin–orbit coupling, and then the isotropic Eliashberg equations, with an assumed μ* of 0.13, the conventional value (arXiv:cond-mat/9604124), which we take at the phonons' root mean square energy", "program": "dft", "known_error": "In our tests on 11 heavy superconductors it gave 0.4 to 3.4 times the measured transition temperatures, and typically 0.8 times."}, "notes": ["The mesh of phonons stands for a supercell 12 Å wide. The electrons' smearing of 0.4 eV, with which the phonons were calculated, can hide a weak charge-density wave. For the sums over the Fermi surface, the phonons and their coupling were interpolated onto a much denser mesh.", "Spin fluctuations are left out, and if they are strong here they would lower the transition, or remove it.", "In our test, V and two compounds of Ni got three to five times their measured transitions, and other crystals that are rich in V, Cr or Ni may too.", "Our own script gets the gap at 0 K, which is Δ and not 2Δ, from the isotropic transition by Mitrović's fit, the coherence length from that gap, and the penetration depth from λ and the plasma energy, as means over directions for a crystal without defects.", "It's in PBEsol since we don't run r²SCAN's linear response with spin–orbit coupling.", "The remaining notes are on the crystal's structure and ground state.", "r²SCAN puts the magnetic metals Cr, Fe and Co too low in energy beside many of their compounds, so one that has been made can seem unstable, most of all where that element is among its competing phases."], "caution": "Some of these results are doubtful; see the notes after them.", "structure": {"origin_choice": 2, "cell": {"a": 6.893}, "sites": [["Ta", "8a", 0.125, 0.125, 0.125], ["Cr", "16d", 0.5, 0.5, 0.5]], "relaxed_in": "r²SCAN", "starting_structure": "a calculated one from the Materials Project"}, "values": {"electron_phonon_coupling_lambda": 0.78, "lambda_by_the_element_that_moves": {"Ta": 0.25, "Cr": 0.53}, "three_lowest_branches_share_of_lambda_percent": 18, "most_strongly_coupled_share_of_the_zone_that_gives_half_of_lambda_percent": 42, "superconducting_temperature_K": 8.4, "superconducting_temperature_at_other_mu_star_K": {"0.10": 11, "0.16": 6.2}, "superconducting_temperature_anisotropic_K": 9.1, "superconducting_temperature_by_mcmillans_formula_K": 8.9, "superconducting_temperature_by_allen_and_dynes_formula_K": 9.3, "superconducting_gap_meV": 1.3, "gap_spread_percent": 31, "london_penetration_depth_nm": 71, "coherence_length_nm": 22, "sommerfeld_coefficient_with_phonon_enhancement_mJ_per_K2_per_mol_of_formula_units": 15, "states_of_both_spins_at_fermi_level_per_eV_per_atom": 1.2, "plasma_energy_eV": 3.7, "root_mean_square_fermi_speed_1e6_m_per_s": 0.24, "coupling_weighted_logarithmic_mean_phonon_energy_meV": 22, "coupling_weighted_root_mean_square_phonon_energy_meV": 26, "lambda_times_mean_square_phonon_energy_meV2": 510, "phonon_energy_below_which_half_of_lambda_lies_meV": 27, "highest_phonon_energy_meV": 52}, "ground_state": {"method": "r²SCAN", "program": "dft", "energy_above_hull_meV_per_atom": 60, "magnetic_order": "none"}, "notes_on_the_results": {"notes": ["The values aren't for the structure given, but for the one to which it relaxes again in PBEsol without spin–orbit coupling, where its volume is 1.6% smaller.", "The density of states is averaged over much less than 0.1 eV, and a mean over that range differs from it.", "The anisotropic transition temperature is from equations that let the gap vary over the Fermi surface, and follow the density of states away from the Fermi level. At a quarter of that temperature, the middle 90% of the states at the Fermi level have gaps of 1.18 to 1.61 meV, a spread of 31% of their mean.", "With an eighth of the points on the mesh for the Fermi surface, λ comes out within 1%, and the transition within 0.1 K. The density of states on the mesh for the Fermi surface is 5% above the converged one, so λ is probably about as much too high. The figure that is given for the states at the Fermi level is the converged one, and not the mesh's. The phonons' own mesh wasn't refined. At q = (0.5, 0.5, 0.5) in the reciprocal axes of the cell that is given, where a distortion would double the primitive cell, the phonons are merely interpolated, so an instability there could be missed."]}, "run_times": {"this_property": ["PBEsol single point, 2 runs (6 atoms): 3 s (10×10×10 k-mesh) and 4 s (5×5×5 k-mesh) on 4 vCPUs (AMD EPYC).", "PBEsol relaxation (6 atoms, 8×8×8 k-mesh, 5 steps): 3 s on 4 vCPUs (AMD EPYC).", "PBEsol+SOC DFPT electron–phonon coupling with its ground state, Boltzmann resistivity and Eliashberg equations (6 atoms, 432 k-points, 16-point q-mesh, 8,192-point fine k- and q-mesh): 34 min on 60 vCPUs (AMD EPYC).", "Together these used 35 vCPU-hours."]}}